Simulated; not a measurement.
{"formula": "KSbSeS", "space_group": "P-1", "property": "band gap under pressure", "method": {"name": "r²SCAN+rVV10, from cells of slightly less and more volume with the shape and atoms relaxed, at 0 K", "program": "dft", "known_error": "In our tests of r²SCAN on nine mostly stiff crystals without moments, the gap's dE/d ln V was on average 1.0 eV from the measured one and its dE/dP 7 meV per GPa, though a soft crystal's error per GPa can be many times that."}, "notes": ["The slopes leave out spin–orbit coupling, which can change them.", "The remaining notes are on the crystal's structure and ground state.", "The gap in r²SCAN+rVV10 is typically 20 to 30% too narrow, by our tests."], "structure": {"cell": {"a": 6.284, "b": 6.502, "c": 7.036, "alpha": 113.87, "beta": 109.34, "gamma": 91.69}, "sites": [["K", "2i", 0.1473, 0.3618, 0.257], ["Sb", "2i", 0.4114, 0.0974, 0.7657], ["Se", "2i", 0.1994, 0.8737, 0.2813], ["S", "2i", 0.3668, 0.7281, 0.7743]], "relaxed_in": "r²SCAN+rVV10", "starting_structure": "a calculated one, made by putting other elements into a structure from the Materials Project or the Crystallography Open Database and relaxing it with the learned potential PET-OMat"}, "values": {"gap_slope_with_pressure_meV_per_GPa": -95.4, "gap_slope_with_log_volume_eV": 1.74, "least_direct_gap_slope_with_log_volume_eV": 1.89, "hydrostatic_bulk_modulus_GPa": 18.3}, "ground_state": {"method": "r²SCAN+rVV10", "program": "dft", "energy_above_hull_meV_per_atom": 3, "band_gap_eV": 1.5, "band_gap_with_spin_orbit_eV": 1.47, "magnetic_order": "none"}, "notes_on_the_results": {"notes": ["With 2% less and more volume (steps of 0.02 in ln V), and the shape and atoms relaxed, the pressure changes by +0.38 and −0.35 GPa, which is a bulk modulus of 18.3 GPa. Each 1% of volume changes a by 0.38%, b by 0.44% and c by 0.14%, and the angles too.", "The r²SCAN+rVV10 gap changes by −34 meV when squeezed and by +35 meV when stretched, so dE/d ln V is 1.74 eV and dE/dP is −95.4 meV per GPa.", "The least direct gap changes by −37 meV when squeezed and by +38 meV when stretched, so its dE/d ln V is 1.89 eV and its dE/dP is −103.3 meV per GPa."]}, "run_times": {"this_property": ["r²SCAN+rVV10 relaxation in a fixed cell, 9 runs (8 atoms, 180 k-points): from 11 s (5 steps) to 48 s (6 steps) on 16 vCPUs, summing to 3.0 min.", "r²SCAN+rVV10 single point with band energies, 3 runs (8 atoms, bands at 79 k-points): from 8 s (48 k-points) to 9 s (45 k-points) on 16 vCPUs (Intel Xeon), summing to 26 s.", "Together these used 54 vCPU-minutes."]}}